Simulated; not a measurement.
{"formula": "BaNiPaS3", "space_group": "Cmcm", "property": "magnetic ordering temperature, exchange couplings and magnons", "method": {"name": "r²SCAN fit to collinear orders' energies, with a classical Monte Carlo", "program": "The DFT code and UppASD 6.0.2", "known_error": "Our tests had too few crystals with such spins to give its error."}, "notes": ["The couplings are from the energies of collinear orders, with the relaxed crystal held. 12 runs were made, in cells of up to 24 atoms. The k-meshes have 40 to 80 points.", "The Curie–Weiss temperature is much rougher than an ordering temperature, and can have the wrong sign where couplings compete.", "With the same couplings, quantum spins S would have mean-field and Curie–Weiss temperatures (S + 1)/S times as large as these classical ones.", "The remaining notes are on the crystal's structure and ground state.", "Few compounds of Pa have been made, so a missing competing phase is likelier than usual.", "A partly filled 5f shell has several states in r²SCAN, and a calculation can end in one that is up to 0.1 eV per atom above the lowest, with another gap and another ranking of the magnetic orders.", "r²SCAN puts the filled 5f levels of protactinium too high and the empty ones too low, so the real gap may be much wider than r²SCAN's.", "The ground state's two gaps alone don't show whether spin–orbit coupling has inverted the bands.", "r²SCAN can choose the wrong magnetic order, or give one to a crystal that really has none."], "caution": "Some of these results are doubtful; see the notes after them.", "values": {"neel_temperature_K": null}, "structure": {"cell": {"a": 3.89, "b": 13.644, "c": 10.248}, "sites": [["Ba", "4c", 0, 0.2577, 0.25], ["Ni", "4c", 0, 0.5308, 0.25], ["Pa", "4a", 0, 0, 0], ["S", "4c", 0, 0.9397, 0.25], ["S", "8f", 0, 0.3681, 0.5723]], "relaxed_in": "r²SCAN", "starting_structure": "a calculated one from the Alexandria database"}, "ground_state": {"method": "r²SCAN", "program": "dft", "energy_above_hull_meV_per_atom": 25, "magnetic_order": "antiferromagnetic"}, "notes_on_the_results": {"notes": ["Because of the f moments of Pa, none of the figures below is given as a value.", "They are fitted to E = −Σ J e·e over pairs of unit vectors, so a positive J favours parallel spins. There are 4 couplings, out to 7.1 Å, which take in those of longer bonds. Of the couplings, 2 are too small to tell from none, and taken as none. The model lacks a coupling between spins two steps apart along a row of neighbours, at 7.8 Å, which no order in a merely doubled cell can show. The fit misses the energies by 0.89 meV per spin, where those energies span 110 meV per spin. The spins are Pa 1.0 μB, by the orders' net moments. Spin–orbit coupling is left out, and the functional describes the f moments of Pa badly, so what follows may be far from the truth.", "The chief couplings in meV, each with the first atom's number of such neighbours and how their spins lie: Pa–Pa +51.4 (2 at 3.89 Å, parallel), −1.2 (4 at 6.43 Å, opposed).", "All of one atom's couplings add up to: Pa +108 meV. In such a sum each counts as positive where it favours this order. In the model, parallel spins lie 4.8 meV per spin above this order, with the structure held.", "In the model this order is stable against every small turn, so no spiral, canting or other order lies lower. But the coupling that the model lacks, two steps along a row, can turn such an order into a spiral, and usually lowers the ordering temperature. So a spiral isn't ruled out for the crystal.", "In a classical Monte Carlo (UppASD) it orders at 52 K, against 416 K in mean field. Its couplings of over a twentieth of the strongest join the spins only into chains. The Monte Carlo's figure then rests on what little holds the order together, and on the shape of the sample that was simulated, so it isn't given as a value. Whether and where the real crystal orders would also depend on quantum fluctuations and on the anisotropy, which is left out. The Curie–Weiss temperature is +379 K for these classical spins.", "Magnons, by UppASD's linear spin-wave theory without anisotropy: their band is 433 meV wide, and long waves travel at 28 km/s in the fastest direction. The long waves' speed in the slowest direction couldn't be settled. The highest magnons lie above this calculation's gap of about 0.21 eV, though the theory assumes that they lie far below the electrons' own excitations. So their bandwidth may be far too high.", "The remaining notes are on the crystal's structure and ground state.", "The ground state's moments on protactinium are the spins alone, without the orbital moments that spin–orbit coupling brings. The real moments on protactinium, and their order, may be quite different, or they may vanish."]}, "run_times": {"this_property": ["r²SCAN single point, 10 runs (24 atoms, 40 k-points, spin-polarised): 18 to 80 s each on 16 vCPUs (Intel Xeon), summing to 6.0 min.", "r²SCAN single point, 2 runs (12 atoms, 80 k-points, spin-polarised): 37 to 50 s each on 4 vCPUs (Intel Xeon).", "UppASD, classical Heisenberg Monte Carlo temperature scan with the model's ground state and spin waves (4 spins and 12 couplings per cell, supercells of some thousands of spins): 21 s on 16 vCPUs (Intel Xeon).", "Together these used 1.8 vCPU-hours."]}}